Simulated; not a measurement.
{"formula": "ScTiCu4Zn2", "space_group": "P4/mmm", "property": "electric field gradients and quadrupole couplings", "method": {"name": "r²SCAN", "program": "dft", "known_error": "In our tests on 74 crystals, 83 quadrupole couplings of various elements lay typically 10% from the measured ones, and within 25% four times in five, though small ones can be far off."}, "notes": ["The gradients are for atoms at rest. Vzz is the tensor's principal value of largest size. A coupling is the size of eQVzz/h, for the isotope's tabulated quadrupole moment Q (Stone, IAEA, INDC(NDS)-0833, 2021). A site's number counts its element's sites in the structure's order."], "caution": "Some of these results are doubtful; see the notes after them.", "structure": {"cell": {"a": 4.28, "c": 5.989}, "sites": [["Sc", "1a", 0, 0, 0], ["Ti", "1d", 0.5, 0.5, 0.5], ["Cu", "4i", 0, 0.5, 0.2662], ["Zn", "1b", 0, 0, 0.5], ["Zn", "1c", 0.5, 0.5, 0]], "relaxed_in": "r²SCAN", "starting_structure": "a calculated one from the Open Quantum Materials Database"}, "values": {"sites": {"Sc": {"Vzz_1e21_V_per_m2": -0.38, "asymmetry": 0.0, "isotope": "45Sc", "quadrupole_coupling_size_MHz": 2.02, "highest_NQR_line_MHz": 0.434}, "Ti": {"Vzz_1e21_V_per_m2": 0.03}, "Cu": {"Vzz_1e21_V_per_m2": 0.48, "asymmetry": 0.91, "Vzz_axis": "along c (towards a neighbouring Cu)", "isotope": "63Cu", "quadrupole_coupling_size_MHz": 2.55, "highest_NQR_line_MHz": 1.44}, "Zn1": {"Vzz_1e21_V_per_m2": 1.78, "asymmetry": 0.0, "isotope": "67Zn", "quadrupole_coupling_size_MHz": 5.24, "highest_NQR_line_MHz": 1.57}, "Zn2": {"Vzz_1e21_V_per_m2": -1.69, "asymmetry": 0.0, "isotope": "67Zn", "quadrupole_coupling_size_MHz": 4.98, "highest_NQR_line_MHz": 1.49}}}, "ground_state": {"method": "r²SCAN", "program": "dft", "energy_above_hull_meV_per_atom": 11, "magnetic_order": "none"}, "notes_on_the_results": {"notes": ["By Löwdin's projections, Cu's d orbitals hold 9.71 electrons, and dxy + dx²−y² − (dxz + dyz)/2 − dz² is +0.01, with z along the axis of Vzz. These counts move charge from anions to cations, so they compare only between sites with like neighbours, and to about 0.03 electron. A positive imbalance makes Vzz more positive, but uneven p orbitals, which aren't counted, often outweigh it.", "At Sc, Ti, Zn1 and Zn2, a coarser mesh of k-points may change the gradient by up to a quarter, or by 0.04 × 10²¹ V/m² where it is small.", "At Ti the asymmetry comes out as 0.00, and 49Ti's coupling and highest NQR line as 0.164 and 0.035 MHz. Only Vzz is given as a value, and it shows only that the gradient is near zero, since in a metal so small a one may be mostly the k-mesh's noise.", "Where the asymmetry is near 1, Vzz's sign and axis say little."]}, "run_times": {"this_property": ["r²SCAN single point with electric field gradients (8 atoms, 3,528 k-points): 19 s on 16 vCPUs (AMD EPYC).", "r²SCAN single point with electric field gradients (8 atoms, 1,694 k-points): 38 s on 4 vCPUs (AMD EPYC).", "r²SCAN single point (8 atoms, 768 k-points): 27 s on 4 vCPUs (AMD EPYC).", "Together these used 9.4 vCPU-minutes."]}}